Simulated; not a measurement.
{"formula": "InGe2NbO8", "space_group": "I-4m2", "property": "Raman spectrum", "method": {"name": "harmonic modes at Γ, from force constants, Born charges and Raman tensors by perturbation theory in r²SCAN, with Placzek's formula for a powder's areas at 532 nm and 300 K, off resonance", "program": "The DFT code, with our own scripts for the modes, their symmetries and their areas", "known_error": "In our tests on 40 insulators, half of 110 measured Raman lines were met within 1.4%, and nine in ten within 7%; the line of largest area was the one that is measured strongest in 8 of 10 crystals (whose spectra we took from memory), and no efficiency was set against a measured one."}, "notes": ["Strongest means of largest area. Widths aren't calculated, and a narrow line may stand taller.", "Only a few kinds of bond are examined in naming a mode's motion, so it may also stretch others.", "Polar modes are given at their transverse frequencies, with only the Raman area that is scattered within about 15 cm⁻¹ of those. Their longitudinal and oblique waves scatter at other frequencies, and are left out of the lines, the total and the shares.", "Stability away from Γ wasn't calculated.", "The remaining notes are on the crystal's structure and ground state.", "In a wide-gap oxide of Ti, V, Nb, Ta, Mo or W, the gap in r²SCAN is typically 0 to 15% below the measured edge of absorption, by our tests."], "caution": "Some of these results are doubtful; see the notes after them.", "structure": {"cell": {"a": 6.615, "c": 6.268}, "sites": [["In", "2a", 0, 0, 0], ["Ge", "2b", 0, 0, 0.5], ["Ge", "2c", 0, 0.5, 0.25], ["Nb", "2d", 0, 0.5, 0.75], ["O", "8i", 0.1987, 0, 0.3167], ["O", "8i", 0.3187, 0, 0.9527]], "relaxed_in": "r²SCAN", "starting_structure": "a calculated one from the Alexandria database"}, "values": {"lines_allowed_by_symmetry": 22, "strongest_line_cm-1": 378, "strongest_line_percent_of_area": 18, "strongest_line_efficiency_1e-9_per_cm_per_sr": 100, "total_efficiency_1e-9_per_cm_per_sr": 570, "lines": [{"frequency_cm-1": 142, "symmetry": "E", "area_percent_of_strongest": 69, "kinetic_energy_and_motion": "Ge 43%, In 29%, O 20%"}, {"frequency_cm-1": 143, "symmetry": "B2", "area_percent_of_strongest": 17, "kinetic_energy_and_motion": "In 68%, Nb 20%"}, {"frequency_cm-1": 172, "symmetry": "E", "area_percent_of_strongest": 77, "kinetic_energy_and_motion": "O 86%; turns GeO₄ groups"}, {"frequency_cm-1": 201, "symmetry": "B1", "area_percent_of_strongest": "<1", "kinetic_energy_and_motion": "O 100%; bends GeO₄ groups"}, {"frequency_cm-1": 247, "symmetry": "E", "area_percent_of_strongest": 24, "kinetic_energy_and_motion": "Ge 52%, In 28%, O 20%"}, {"frequency_cm-1": 256, "symmetry": "E", "area_percent_of_strongest": 5, "kinetic_energy_and_motion": "O 61%, Nb 30%"}, {"frequency_cm-1": 291, "symmetry": "B2", "area_percent_of_strongest": 1, "kinetic_energy_and_motion": "Nb 52%, O 38%; stretches Nb–O"}, {"frequency_cm-1": 301, "symmetry": "B2", "area_percent_of_strongest": 16, "kinetic_energy_and_motion": "Ge 73%, O 22%; shifts GeO₄ groups"}, {"frequency_cm-1": 314, "symmetry": "E", "area_percent_of_strongest": 52, "kinetic_energy_and_motion": "Nb 38%, O 27%, Ge 26%"}, {"frequency_cm-1": 373, "symmetry": "B1", "area_percent_of_strongest": 7, "kinetic_energy_and_motion": "O 100%; bends GeO₄ groups"}, {"frequency_cm-1": 378, "symmetry": "A1", "area_percent_of_strongest": 100, "kinetic_energy_and_motion": "O 100%; bends GeO₄ groups"}, {"frequency_cm-1": 379, "symmetry": "E", "area_percent_of_strongest": 6, "kinetic_energy_and_motion": "O 93%; turns GeO₄ groups"}, {"frequency_cm-1": 426, "symmetry": "B2", "area_percent_of_strongest": "<1", "kinetic_energy_and_motion": "Ge 47%, O 46%; bends GeO₄ groups"}, {"frequency_cm-1": 439, "symmetry": "E", "area_percent_of_strongest": 1, "kinetic_energy_and_motion": "O 89%; bends GeO₄ groups"}, {"frequency_cm-1": 529, "symmetry": "A1", "area_percent_of_strongest": 29, "kinetic_energy_and_motion": "O 100%; bends GeO₄ groups"}, {"frequency_cm-1": 540, "symmetry": "B2", "area_percent_of_strongest": 1, "kinetic_energy_and_motion": "O 86%; bends GeO₄ groups"}, {"frequency_cm-1": 697, "symmetry": "E", "area_percent_of_strongest": 36, "kinetic_energy_and_motion": "O 87%; stretches Ge–O antisymmetrically"}, {"frequency_cm-1": 780, "symmetry": "B2", "area_percent_of_strongest": 25, "kinetic_energy_and_motion": "O 87%; stretches Ge–O antisymmetrically"}, {"frequency_cm-1": 787, "symmetry": "E", "area_percent_of_strongest": 12, "kinetic_energy_and_motion": "O 90%; stretches Ge–O antisymmetrically"}, {"frequency_cm-1": 871, "symmetry": "A1", "area_percent_of_strongest": 39, "kinetic_energy_and_motion": "O 100%; stretches Ge–O symmetrically"}, {"frequency_cm-1": 878, "symmetry": "B2", "area_percent_of_strongest": 13, "kinetic_energy_and_motion": "O 88%; stretches Ge–O antisymmetrically"}, {"frequency_cm-1": 908, "symmetry": "A1", "area_percent_of_strongest": 24, "kinetic_energy_and_motion": "O 100%; stretches Ge–O symmetrically"}], "optical_modes_by_where_symmetry_allows_them": {"Raman": "4A1 + 2B1", "Raman and infrared": "7B2 + 9E", "neither Raman nor infrared": "2A2"}, "mean_electronic_permittivity": 4.55}, "ground_state": {"method": "r²SCAN", "program": "dft", "energy_above_hull_meV_per_atom": 97, "magnetic_order": "none"}, "notes_on_the_results": {"notes": ["The line at 172 cm⁻¹ is 77% as strong as the strongest, so the calculation's error could make them change places.", "In the vibration at 378 cm⁻¹, with the largest move of an atom taken as 0.1 Å, the first-order changes of length include −0.04 to +0.06 Å for Nb–O (2.04 to 2.22 Å long, and changing most at 2.22) and −0.03 to +0.10 Å for In–O (2.13 to 2.38 Å long, and changing most at 2.38).", "For the three strongest lines, the sites with at least 15% of the kinetic energy are: O1 (76%) and O2 (24%) in the A1 line at 378 cm⁻¹; O2 (50%) and O1 (37%) in the E line at 172 cm⁻¹; In (29%), Ge1 (23%) and Ge2 (20%) in the E line at 142 cm⁻¹. An element's sites are numbered in the structure's order."]}, "run_times": {"this_property": ["r²SCAN DFPT Γ-point phonons, permittivity and Born charges with their ground state (12 atoms, 4×4×4 k-mesh, further k-points of its own for the field's response): 20 s on 16 vCPUs (Intel Xeon).", "r²SCAN DFPT Raman tensors and χ⁽²⁾ with their ground state (12 atoms, 3×3×3 k-mesh, 4×4×4 k-mesh for the density and further k-points of its own for the field's response): 33 s on 16 vCPUs (Intel Xeon).", "Together these used 14 vCPU-minutes."]}}